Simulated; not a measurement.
{"formula": "Ti2Cu3Al3", "space_group": "Pmmm", "property": "orbital make-up of the electronic states", "method": {"name": "r²SCAN, with Löwdin's projections of the states", "program": "our DFT code", "known_error": "In our tests on 61 crystals, our DFT code and VASP agreed within 0.05 eV on a centre and 1 point on a share nine times in ten, but another choice of orbitals often changes a share by 10 to 60% of itself, and typically moves a centre by 0.1 eV, or by 0.3 for an early metal's d and 0.7 for a metal's p."}, "notes": ["Our DFT code projects the states on free atoms' orbitals, made orthogonal by Löwdin's method, and our own script averages over energy, so counts and shares are approximate.", "A shell's centre is the mean energy of the middle 80% of its filled states, over all its element's atoms, and its marks are the means around their 10% and 90% points. Its count includes its share of the bonds, so a formally empty shell has one too.", "Energies are from the Fermi level, and states are counted down to −12 eV, or −17 for Ti 3d and Al 3p. A shell may have gaps between its marks, so its centre is a mean and needn't be a level. Weight in a distant band can pull a mark far out, and the centre too.", "Densities of states are of both spins, and are converged to about 5%, except beside narrow peaks and in dips. Those at the Fermi level are averaged over about 0.1 eV, so beside a steep edge they take in its tail.", "The rest of the states lies in shells that aren't named, such as most elements' outer s, or in no orbital, as between the atoms. Most metals' empty p shells aren't projected on, so their neighbours' counts and shares take in part of that weight."], "caution": "The crystal's structure or ground state is in some doubt; see the notes after the results.", "structure": {"cell": {"a": 3.834, "b": 3.909, "c": 7.531}, "sites": [["Ti", "2q", 0, 0, 0.2492], ["Cu", "1b", 0.5, 0, 0], ["Cu", "2t", 0.5, 0.5, 0.2498], ["Al", "1d", 0.5, 0, 0.5], ["Al", "1e", 0, 0.5, 0], ["Al", "1g", 0, 0.5, 0.5]], "relaxed_in": "r²SCAN", "starting_structure": "a calculated one from the Alexandria database"}, "values": {"filled_shells": {"Ti 3d": {"electrons_per_atom": 3.1, "centre_eV": -1.54, "lower_mark_eV": -4.5, "upper_mark_eV": -0.2}, "Cu 3d": {"electrons_per_atom": 9.7, "centre_eV": -3.22, "lower_mark_eV": -4.1, "upper_mark_eV": -2.1}, "Al 3p": {"electrons_per_atom": 2.5, "centre_eV": -3.29, "lower_mark_eV": -7.0, "upper_mark_eV": -0.6}}, "states_at_the_fermi_level_per_eV_per_atom": 0.65, "mean_states_per_eV_per_atom_in_ranges_from_the_fermi_level": {"−1.5 to 0 eV": 0.68, "−0.3 to 0 eV": 0.8, "0 to 0.3 eV": 0.58, "0 to 1.5 eV": 0.42}, "shares_at_the_fermi_level_percent": {"Ti 3d": 61, "Al 3p": 16, "Cu 3d": 13, "the rest": 11}, "states_at_the_fermi_level_per_eV_per_atom_of_its_element": {"Ti 3d": 1.58, "Cu 3d": 0.22, "Al 3p": 0.27}}, "ground_state": {"method": "r²SCAN", "program": "our DFT code", "energy_above_hull_meV_per_atom": 99, "magnetic_order": "antiferromagnetic", "kind_of_order_is_decided_in_this_method": false}, "notes_on_the_results": {"notes": ["Within 1.5 eV of the Fermi level the density of states, per eV and atom and averaged over about 0.1 eV, is highest (0.86) at −0.20 eV. Within 1.5 eV of the Fermi level it is lowest (0.26) at +1.20 eV.", "The remaining notes are on the crystal's structure and ground state.", "The magnetic order is undecided, since the lowest states are too close to rank with confidence. Only some starts reach its moments, and DFT often gives such a metal moments that the real one lacks, so this one's may not be real."]}, "run_times": {"this_property": ["Our DFT code, r²SCAN single point with density of states, 2 runs (8 atoms, 2,601-point k-mesh for the density of states, spin-polarised): 72 s (405 k-points) and 2.5 min (1,372 k-points) on 16 vCPUs (AMD EPYC)."]}}